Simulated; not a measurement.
{"formula": "BaZrF6", "space_group": "P2_1/c", "property": "vacancy", "of": {"defect": "Ba vacancy", "charge": 0}, "method": {"name": "r²SCAN supercell, relaxed in a fixed cell", "program": "dft", "known_error": "In 25 pure metals the vacancy's energy was 0.3 eV from the measured one on average and up to 1.1 eV off, and five vacancies other than O's in compounds with a gap were 0.2 to 1.1 eV too low; no alloy or metallic compound was checked, and of magnetic compounds only two oxides, whose O vacancies were 0.3 and 0.9 eV too high."}, "notes": ["Only the neutral defect was calculated, though in a crystal with a gap a charged one may cost less.", "The remaining notes are on the crystal's structure and ground state.", "The gap of a halide in r²SCAN is typically 25 to 35% too narrow, by our tests."], "caution": "Some of these results are doubtful; see the notes after them.", "structure": {"cell": {"a": 6.527, "b": 9.502, "c": 9.199, "beta": 127.25}, "sites": [["Ba", "4e", 0.0892, 0.181, 0.3618], ["Zr", "4e", 0.3802, 0.5362, 0.6355], ["F", "4e", 0.0485, 0.0316, 0.8855], ["F", "4e", 0.1803, 0.719, 0.5302], ["F", "4e", 0.228, 0.04, 0.6777], ["F", "4e", 0.3371, 0.1551, 0.2106], ["F", "4e", 0.426, 0.6041, 0.8595], ["F", "4e", 0.483, 0.6234, 0.4707]], "relaxed_in": "r²SCAN", "starting_structure": "a measured one from the Crystallography Open Database"}, "values": {"formation_energy_with_its_atom_put_in_its_element_eV": null, "element_as": null, "change_of_net_moment_muB": null}, "ground_state": {"method": "r²SCAN", "program": "dft", "energy_above_hull_meV_per_atom": 0, "magnetic_order": "none"}, "notes_on_the_results": {"notes": ["Those differ slightly, which adds to the error of any difference between the runs, and can by itself fail a check.", "Its energy isn't settled. Of the 62 atoms over 5.0 Å away, it moves 1 by more than the 0.5 Å that is allowed. The largest such move is F's 0.55 Å, so the supercell may be too small for it, or the crystal unstable. It changes the moments of atoms over 5.0 Å away by up to 0.4 μB, so either its own holes or electrons have settled far from it, or the whole supercell has turned magnetic. In a supercell of 96 atoms that repeats every 10.5 Å, the calculation gave 15.42 eV for the vacancy, against bcc Ba (space group Im-3m). The cell's net moment changed by 2.00 μB. A lone vacancy's energy in this crystal may be very different, so nothing here counts as a value. A learned potential (PET-OMat) gave DFT its first guess. Four further starting structures for DFT had a new bond between two of the vacancy's anions. Those gave no clearly lower form."]}, "run_times": {"this_property": ["The learned potential PET-OMat, relaxations of a supercell with a vacancy (95 atoms, 1 defect position): 85 s on 16 vCPUs (Intel Xeon).", "r²SCAN relaxation in a fixed cell, 13 runs (6 k-points): from 31 s (95 atoms, 7 steps) to 8.1 min (95 atoms, spin-polarised, 16 steps) on 16 vCPUs, summing to 44 min.", "r²SCAN single point, 16 runs: from 13 s (32 atoms, 54 k-points) to 1.8 min (95 atoms, 18 k-points, spin-polarised) on 16 vCPUs, summing to 16 min.", "r²SCAN single point (32 atoms, 18 k-points): 15 s on 4 vCPUs (Intel Xeon).", "r²SCAN single point, 11 runs (95 atoms, 6 k-points, spin-polarised): 2.9 to 8.3 min each on 16 vCPUs, summing to 59 min.", "Together these used 32 vCPU-hours.", "Its runs, timed or not, include those on the perfect crystal, but not any shared ones behind its element's energy."]}}